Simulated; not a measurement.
{"molecule": "WOCl4(OMe2)", "what": "The cross section and rate for the ionisation of tetrachloro(dimethyl ether)oxotungsten by electrons, with its polarisability, in the gas", "formula": "C2H6Cl4O2W", "ligands": {"OMe2": "dimethyl ether"}, "about": "Each species is calculated as one molecule in vacuum, in its lowest form found. Molecules are chosen to fill series, and some have never been made.", "series": ["The ions of WOCl4L (L neutral), in the gas"], "method": {"structure": "The lowest form found of the neutral, a singlet, from starts that the learned potential OrbMol-v2 proposed. It was relaxed in ωB97X-D3(BJ), in PySCF.", "cross_section": "The binary-encounter-Bethe (BEB) model of Kim and Rudd (Phys. Rev. A 50, 3954), a formula with no fitted constant, on the binding and kinetic energies of Hartree–Fock orbitals from PySCF 2.15.1. Those are in def2-TZVP. The level with the largest share (80%) of the orbital that ωB97X-D3(BJ)'s ion lacks is moved to ωB97M-V's vertical ionisation energy, as is any that lies above that, and the others keep Hartree–Fock's energies, which are often too deep. The rates depend strongly on those levels, so they're rougher than the peak. It's the total over all the ions that a collision gives, but leaves out excitation followed by autoionisation. Orbitals of like energies are listed together. Atoms beyond Ne have that basis uncontracted, and SBKJC core potentials, after Huo and Kim (Chem. Phys. Lett. 319, 576). Ionisation from those cores is left out.", "on_G₀W₀'s_levels": "The same sum, on ωB97X-D3(BJ)'s orbitals in that basis, with their binding energies from PySCF's G₀W₀ (density-fitted, by analytic continuation), and with no level moved. Each estimates a band of the photoelectron spectrum, without spin–orbit coupling, though beyond about 20 eV a real band often breaks up into satellites. Levels that DFT puts deeper than 40 eV only keep DFT's energies, and are marked so. A level's make-up is Löwdin's, in the free atoms' orbitals.", "dipole_and_polarisability": "ωB97M-V without its VV10 term, in PySCF, with all electrons in x2c-TZVPPall and diffuse functions. The polarisability is the electronic part alone, from the dipole in small static fields."}, "checks_against_measurements": ["On 1 measured peak cross section of a transition metal's compound, BEB on Hartree–Fock's levels is off by 0.30 Å² (2.0%), but that is too few to judge. BEB on G₀W₀'s levels is off by 9.7%.", "The rates, and the cross sections away from the peak, aren't checked.", "On 23 measured first photoelectron bands of transition metals' compounds (mostly closed shells), G₀W₀ is off by a mean of 0.25 eV (2.6%) and at most 0.7 eV, which passes the limit of 5% that was set beforehand. Their deeper levels aren't checked.", "On 16 measured polarisabilities (of hydrides, halides, three metallocenes and OsO4), ωB97M-V is off by a mean of 0.31 Å³ (3.6%), which passes the limit of 6% that was set beforehand, as do its trends. It had no case like this one, so this counts as unchecked."], "vertical_ionisation_energy_eV": {"ωB97M-V": 10.77, "PBE0-D3(BJ)": 10.27, "r²SCAN-D4": 9.89, "B2GP-PLYP-D3(BJ)": 10.59}, "Hartree–Fock_orbitals_[binding_eV,kinetic_eV,electrons]": [[11.7, 26.2, 2, "moved to the ionisation energy"], [12.4, 26.2, 4], [12.6, 31.8, 4], [12.7, 24.3, 2], [13.3, 28.9, 2], [13.3, 43.1, 2], [14.2, 25.7, 2], [14.4, 28.4, 2], [14.8, 41.6, 2], [15.3, 27.1, 2], [15.6, 33.5, 2], [16.2, 28.2, 6], [16.7, 46.6, 4], [17.4, 55.9, 2], [18.8, 43.2, 2], [19.6, 38.6, 4], [25.1, 42.0, 2], [27.5, 40.5, 2], [29.5, 16.0, 6], [30.3, 14.5, 2], [35.5, 82.8, 2], [39.2, 68.4, 2], [59.2, 50.3, 6], [99.6, 37.0, 2], [307.8, 436.0, 4], [561.7, 794.5, 4]], "BEB_cross_section_Å²": {"12 eV": 0.152, "15 eV": 1.86, "20 eV": 6.85, "30 eV": 14.6, "50 eV": 21.4, "70 eV": 23.1, "100 eV": 22.8, "200 eV": 18.4, "500 eV": 11.0, "1000 eV": 6.67}, "its_peak": {"eV": 79, "Å²": 23.3}, "BEB_rate_coefficient_for_Maxwellian_electrons_m³_per_s": {"kT = 2 eV": {"value": 2.6e-16, "with_the_methods'_highest_and_lowest_ionisation_energies": [2.6e-16, 3.2e-16]}, "kT = 3 eV": {"value": 2.9e-15, "with_the_methods'_highest_and_lowest_ionisation_energies": [2.9e-15, 3.2e-15]}, "kT = 5 eV": {"value": 2.3e-14, "with_the_methods'_highest_and_lowest_ionisation_energies": [2.3e-14, 2.5e-14]}, "kT = 10 eV": {"value": 1.4e-13, "with_the_methods'_highest_and_lowest_ionisation_energies": [1.4e-13, 1.5e-13]}}, "on_G₀W₀'s_levels": {"G₀W₀_levels_[binding_eV,kinetic_eV,electrons,make-up]": [[10.7, 26.6, 2, "100% Cl 3p"], [11.3, 48.1, 2, "46% O 2p, 36% Cl 3p"], [11.5, 25.9, 6, "96% Cl 3p"], [11.5, 32.8, 2, "81% Cl 3p"], [11.8, 38.0, 2, "58% Cl 3p, 29% O 2p"], [12.1, 26.4, 2, "92% Cl 3p"], [12.9, 26.1, 2, "89% Cl 3p"], [13.2, 39.3, 4, "47% Cl 3p, 29% O 2p"], [13.8, 25.8, 2, "65% Cl 3p, 27% W 5d"], [14.5, 29.5, 2, "59% Cl 3p, 30% W 5d"], [14.5, 33.9, 2, "50% C 2p, 33% H 1s"], [14.7, 34.3, 2, "42% Cl 3p, 22% O 2p"], [14.8, 46.9, 4, "50% O 2p, 34% W 5d"], [15.1, 28.9, 2, "57% C 2p, 35% H 1s"], [15.1, 45.2, 2, "31% Cl 3p, 29% O 2p"], [17.3, 44.1, 2, "38% C 2p, 36% O 2p"], [17.4, 34.5, 2, "43% C 2p, 32% O 2p"], [17.8, 38.1, 2, "37% O 2p, 33% C 2p"], [22.4, 43.2, 2, "34% H 1s, 34% C 2s"], [24.4, 42.0, 2, "45% C 2s, 27% H 1s"], [24.7, 16.2, 6, "92% Cl 3s"], [25.3, 14.8, 2, "79% Cl 3s"], [29.3, 84.1, 2, "79% O 2s"], [33.2, 68.5, 2, "62% O 2s"], [52.9, 50.2, 6, "97% W 5p", "DFT's"], [88.7, 37.4, 2, "97% W 5s", "DFT's"], [281.6, 435.6, 4, "99% C 1s", "DFT's"], [525.0, 793.8, 4, "100% O 1s", "DFT's"]], "BEB_cross_section_Å²": {"12 eV": 0.437, "15 eV": 3.36, "20 eV": 9.72, "30 eV": 18.6, "50 eV": 25.9, "70 eV": 27.4, "100 eV": 26.7, "200 eV": 21.2, "500 eV": 12.4, "1000 eV": 7.54}, "its_peak": {"eV": 74, "Å²": 27.5}, "BEB_rate_coefficient_for_Maxwellian_electrons_m³_per_s": {"kT = 2 eV": 4.7e-16, "kT = 3 eV": 4.6e-15, "kT = 5 eV": 3.3e-14, "kT = 10 eV": 1.8e-13}, "agreement": "Its first level, at 10.73 eV, is within 1% of ωB97M-V's vertical ionisation energy without its spin–orbit shift. Its peak is 18% above that on Hartree–Fock's levels, and its rate at kT = 3 eV is 58% above theirs."}, "in_ωB97M-V": {"dipole_moment_D": 4.52, "mean_polarisability_Å³": 20.2}, "atoms_in_ωB97X-D3(BJ)_Å": "W 0.000 0.000 0.000; O 1.214 0.741 -0.860; Cl -1.077 -1.041 -1.745; Cl -1.566 1.687 -0.093; Cl 1.063 -1.985 0.467; Cl 0.563 0.747 2.105; C -3.145 -0.930 0.914; O -1.759 -1.105 1.223; C -1.575 -1.624 2.543; H -3.580 -0.147 1.555; H -3.673 -1.884 1.070; H -3.224 -0.635 -0.137; H -0.510 -1.835 2.680; H -1.908 -0.885 3.290; H -2.153 -2.556 2.649", "run_times": ["ωB97X-D3(BJ) relaxations of a neutral species, with its vibrations, and its single points in four functionals and with spin–orbit coupling, and its ions at that structure, its Hartree–Fock orbitals and its dipole in small fields, in PySCF (15 atoms): 1,438 s on 16 vCPUs (AMD EPYC).", "ωB97X-D3(BJ) single points of a neutral and its cation, with the neutral's Hartree–Fock orbitals and G0W0 levels, in PySCF (15 atoms): 441 s on 16 vCPUs (AMD EPYC)."]}